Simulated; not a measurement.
{"material": "amorphous SiO₂/largely crystalline HfO₂ with an oxide layer of 75% Eu and 25% U", "family": "dipole layers between amorphous silica and largely crystalline hafnia", "design": {"dopant": "Eu", "codopant": "U", "share": 25}, "added_cations_1e14_per_cm2": {"Eu": 5.44, "U": 1.81}, "method": "Learned potentials made this structure. NEP89 quenched the two films, and PET-MAD relaxed them, and then, with every mass set to 25 u, melted the middle of the stack at 5000 K, held it at 3200 K for 4.5 ps, cooled it to 1400 K in 9 ps and then to 100 K, and relaxed it. r²SCAN in VASP at 420 eV (PAW, Γ point, dipole correction) then relaxed it for up to 12 steps, towards 0.12 eV/Å. Atoms tagged 0 stayed where the potentials put them, and those tagged 2 moved as one body. A threshold shift is the vacuum step of a blank, which is the same stack with a layer of HfO₂, less this stack's. The learned potential is poor for open 4f shells, so it melted Y in place of Eu, and only the DFT relaxation tells the two apart. There Eu is trivalent, with its 4f electrons held in the core, so their levels are left out of the gap. Our DFT code has no PAW file of Eu, Gd or Yb with 4f in the core, so VASP calculated these cells. The undoped ones are our DFT code's.", "check_against_measurements": "This method missed its check: for six elements, differences between mean shifts were 0.32 V off, where 0.25 was allowed and predicting no change gives 0.44. That supports a large change's direction, and not its size. The other quantities are unchecked. No measured shift was compared for Eu. No measured shift was compared for U.", "limits": "There is no silicon channel, gate metal or fixed charge, and the layer was put at the interface by hand. The potentials have no explicit long-range electrostatics. PET-MAD's energies favour large dipoles more than r²SCAN's do, so it probably exaggerates differences between layers. The slab's free faces can set its gap. The melt's height is fixed by an assumed volume for each oxide, which the added thickness mostly repeats.", "note": "This is one small glass. Its step scatters from glass to glass by 0.6 to 1.2 V, depending on the layer, so only the mean of many is a prediction. A state's shares are of its weight inside VASP's PAW spheres, and another division would give other shares.", "zero_of_the_shifts": "The blank only adds HfO₂ to HfO₂, which should shift nothing, yet its vacuum step lies 0.26 ± 0.05 V from that of the stack with no layer, for an unknown cause. So the zero of these shifts is unsure by about that much, and those from the blank were mostly more negative than the measured ones.", "threshold_shift_of_all_cells_V": {"mean": -0.337, "standard_error": 0.071, "cells": 123, "mean_from_the_stack_with_no_layer": -0.099}, "r2SCAN": {"vacuum_step_hafnia_less_silica_eV": -0.13, "slab_gap_eV": 0.922, "highest_filled_state_shares": {"Si": 0.0, "O": 0.92, "Hf": 0.07, "U": 0.0, "Eu": 0.0}, "lowest_empty_state_shares": {"Si": 0.0, "O": 0.04, "Hf": 0.0, "U": 0.96, "Eu": 0.0}, "threshold_shift_V": -1.787, "largest_force_left_eV_per_angstrom": 0.168, "dopants": {"Eu": {"effective_coordination_number": 5.28, "oxygen_bond_angstrom": 2.303, "share_of_its_oxygens_on_Si": 0.36, "share_of_its_oxygens_on_Hf": 0.76}, "U": {"effective_coordination_number": 4.72, "oxygen_bond_angstrom": 2.033, "share_of_its_oxygens_on_Si": 0.2, "share_of_its_oxygens_on_Hf": 0.8}}, "Si_O_Si_bridges": 39, "oxygens_on_one_Si": 18, "O_O_bonds": 0}, "structure_from_the_learned_potentials": {"cell_angstrom": [10.5, 10.5, 29.0], "elements": "Si Si O O Si O Si O O O O O Si O O O Si O O O O Si O O Si O O O O O Si O O O O O O Si O O Si O O O Si O O O O O O Si O Si O O O Si O Si Si O Si Si Si Si Si O Si O Si O O O O Hf O Hf O O Hf O O Hf Hf Hf O Hf Hf O Hf O O O O O O O O Hf Hf O O O Hf Hf O Hf O O O O O Hf O O Hf Hf O O O Hf O O O O O Hf O O O Hf Hf O O O O Hf Hf Hf O O O O O U O O O O Eu U O O O Eu O Eu O Eu O O O O Eu O Eu", "tags": "11101100101010010100111100111001100011101110011100100000011110100000011022212222111112112111122221212221221222112112221111211121112221221121212111111111111111111111111", "positions_angstrom": [[8.354, 9.636, 16.488], [8.993, 5.229, 9.832], [9.646, 6.845, 9.852], [8.092, 8.083, 7.472], [0.107, 2.714, 8.83], [8.815, 7.255, 12.572], [3.524, 4.917, 7.497], [3.116, 3.634, 6.553], [3.468, 0.035, 10.484], [4.098, 6.416, 5.006], [2.307, 3.851, 11.471], [0.769, 2.7, 5.576], [2.268, 10.124, 11.469], [2.774, 8.664, 5.975], [2.64, 6.227, 7.138], [8.658, 9.772, 9.91], [5.498, 5.743, 5.638], [10.136, 4.067, 9.748], [1.29, 6.825, 5.05], [4.812, 10.078, 5.57], [5.761, 9.561, 9.399], [2.933, 5.097, 10.695], [7.971, 5.292, 11.081], [5.058, 1.589, 8.897], [6.309, 0.128, 5.764], [5.06, 5.32, 7.144], [2.543, 8.688, 12.196], [1.743, 6.294, 10.63], [3.372, 4.762, 9.134], [6.863, 2.955, 7.207], [2.055, 2.389, 6.532], [7.406, 1.977, 9.613], [0.628, 6.149, 13.329], [10.346, 6.828, 7.391], [1.585, 2.335, 8.091], [8.13, 5.674, 8.485], [0.79, 9.726, 10.678], [7.989, 4.177, 15.81], [5.345, 2.431, 11.639], [6.619, 6.899, 5.582], [9.86, 0.141, 10.661], [10.274, 1.448, 9.765], [4.61, 4.904, 14.088], [3.594, 10.123, 8.005], [2.75, 7.057, 5.744], [7.8, 2.476, 12.183], [4.074, 5.857, 11.621], [6.325, 6.452, 12.818], [6.418, 1.572, 5.004], [9.166, 7.465, 5.15], [7.637, 3.082, 14.66], [3.431, 10.082, 6.398], [10.021, 4.987, 5.639], [7.791, 7.989, 5.864], [2.642, 0.963, 6.034], [6.151, 4.342, 5.03], [6.517, 0.387, 7.349], [7.072, 9.477, 10.368], [9.897, 5.949, 18.246], [4.495, 0.092, 9.238], [6.746, 1.82, 11.16], [9.66, 3.036, 7.56], [4.733, 6.184, 13.094], [9.029, 7.041, 8.311], [10.364, 6.546, 5.78], [6.956, 3.012, 5.574], [6.589, 1.735, 8.234], [8.534, 3.008, 5.177], [9.867, 3.431, 5.985], [9.006, 0.418, 15.702], [7.519, 6.718, 11.787], [7.341, 9.453, 5.311], [6.104, 7.383, 23.989], [8.496, 9.132, 21.982], [3.296, 0.382, 23.937], [3.163, 5.401, 19.897], [5.774, 2.133, 22.178], [9.913, 0.379, 22.468], [6.103, 0.383, 23.99], [3.246, 9.134, 21.98], [5.715, 7.193, 18.496], [5.594, 7.302, 16.522], [6.964, 2.488, 18.982], [10.431, 1.775, 16.272], [8.472, 1.356, 13.707], [7.247, 9.132, 23.567], [8.077, 8.545, 15.275], [5.648, 3.833, 18.415], [4.662, 7.383, 22.463], [9.261, 9.211, 17.767], [0.425, 4.133, 18.091], [3.446, 2.486, 14.539], [1.595, 2.866, 16.801], [5.774, 5.632, 22.177], [3.246, 2.134, 21.98], [0.854, 0.379, 23.993], [3.246, 5.636, 21.981], [6.622, 0.633, 14.129], [8.544, 3.884, 23.942], [8.599, 5.887, 19.802], [1.999, 5.63, 23.568], [6.103, 3.884, 23.991], [0.524, 9.131, 22.18], [0.21, 7.911, 15.804], [7.248, 5.632, 23.568], [1.999, 2.13, 23.568], [4.201, 7.44, 14.021], [7.248, 2.132, 23.568], [0.854, 3.881, 23.996], [3.294, 3.882, 23.936], [3.94, 10.308, 15.519], [7.416, 7.779, 19.37], [8.495, 2.134, 21.983], [8.735, 1.959, 19.813], [10.054, 2.07, 18.306], [3.295, 7.383, 23.939], [9.911, 7.38, 22.468], [4.662, 3.884, 22.464], [1.681, 4.215, 19.586], [9.391, 3.967, 20.136], [4.486, 7.313, 20.303], [9.389, 7.164, 14.554], [0.523, 5.63, 22.181], [4.538, 2.179, 17.579], [6.797, 5.41, 19.086], [4.671, 9.003, 18.382], [0.523, 2.131, 22.183], [3.141, 1.556, 16.221], [4.603, 4.011, 20.258], [9.915, 0.35, 20.401], [0.855, 7.38, 23.992], [2.0, 9.129, 23.567], [9.911, 3.88, 22.469], [1.625, 5.52, 17.05], [8.544, 7.383, 23.942], [8.545, 0.381, 23.94], [1.417, 0.442, 15.883], [8.832, 9.213, 19.781], [4.663, 0.384, 22.465], [0.999, 7.331, 17.564], [5.774, 9.133, 22.177], [7.496, 0.191, 19.763], [8.495, 5.634, 21.983], [4.234, 0.185, 20.25], [2.015, 0.718, 12.586], [3.086, 9.048, 19.73], [9.777, 7.466, 20.401], [2.656, 7.839, 16.484], [0.241, 8.678, 13.351], [4.309, 5.547, 18.138], [5.748, 0.505, 18.594], [0.733, 7.487, 11.911], [1.672, 9.508, 18.55], [7.054, 7.913, 10.792], [6.833, 10.018, 16.919], [3.805, 6.084, 15.992], [6.595, 4.252, 16.655], [5.575, 2.769, 13.75], [2.086, 7.16, 19.396], [2.073, 9.136, 14.84], [10.32, 2.28, 14.288], [9.476, 0.426, 12.177], [8.418, 5.619, 15.181], [9.338, 3.662, 16.577], [5.733, 9.164, 15.116], [6.738, 0.169, 11.404], [1.709, 2.706, 13.169]]}, "structure_after_r2SCAN": {"cell_angstrom": [10.5, 10.5, 29.0], "elements": "Si Si O O Si O Si O O O O O Si O O O Si O O O O Si O O Si O O O O O Si O O O O O O Si O O Si O O O Si O O O O O O Si O Si O O O Si O Si Si O Si Si Si Si Si O Si O Si O O O O Hf O Hf O O Hf O O Hf Hf Hf O Hf Hf O Hf O O O O O O O O Hf Hf O O O Hf Hf O Hf O O O O O Hf O O Hf Hf O O O Hf O O O O O Hf O O O Hf Hf O O O O Hf Hf Hf O O O O O U O O O O Eu U O O O Eu O Eu O Eu O O O O Eu O Eu", "tags": "11101100101010010100111100111001100011101110011100100000011110100000011022212222111112112111122221212221221222112112221111211121112221221121212111111111111111111111111", "positions_angstrom": [[8.876, 9.484, 16.441], [9.01, 5.2, 9.816], [9.704, 6.811, 9.83], [8.092, 8.083, 7.472], [0.119, 2.705, 8.82], [8.968, 7.228, 12.562], [3.524, 4.917, 7.497], [3.116, 3.634, 6.553], [3.585, 0.047, 10.468], [4.098, 6.416, 5.006], [2.524, 3.636, 11.422], [0.769, 2.7, 5.576], [2.413, 9.939, 11.36], [2.774, 8.664, 5.975], [2.64, 6.227, 7.138], [8.776, 9.723, 9.818], [5.498, 5.743, 5.638], [10.157, 4.051, 9.732], [1.29, 6.825, 5.05], [4.812, 10.078, 5.57], [5.842, 9.558, 9.365], [3.058, 4.928, 10.672], [8.035, 5.268, 11.098], [5.065, 1.602, 8.873], [6.309, 0.128, 5.764], [5.06, 5.32, 7.144], [2.686, 8.366, 11.714], [1.787, 6.025, 10.569], [3.448, 4.67, 9.101], [6.863, 2.955, 7.207], [2.055, 2.389, 6.532], [7.45, 1.893, 9.597], [0.752, 5.985, 13.126], [10.346, 6.828, 7.391], [1.585, 2.335, 8.091], [8.13, 5.674, 8.485], [0.932, 9.702, 10.539], [8.45, 4.042, 15.781], [5.525, 2.306, 11.695], [6.619, 6.899, 5.582], [9.988, 0.073, 10.575], [10.302, 1.422, 9.723], [4.863, 4.832, 13.964], [3.594, 10.123, 8.005], [2.75, 7.057, 5.744], [8.008, 2.328, 12.174], [4.182, 5.764, 11.544], [6.41, 6.587, 12.773], [6.418, 1.572, 5.004], [9.166, 7.465, 5.15], [8.165, 2.981, 14.585], [3.431, 10.082, 6.398], [10.021, 4.987, 5.639], [7.791, 7.989, 5.864], [2.642, 0.963, 6.034], [6.151, 4.342, 5.03], [6.517, 0.387, 7.349], [7.19, 9.422, 10.288], [10.4, 5.792, 18.192], [4.563, 0.083, 9.198], [6.911, 1.696, 11.184], [9.66, 3.036, 7.56], [4.844, 6.135, 13.001], [9.029, 7.041, 8.311], [10.364, 6.546, 5.78], [6.956, 3.012, 5.574], [6.589, 1.735, 8.234], [8.534, 3.008, 5.177], [9.867, 3.431, 5.985], [9.457, 0.313, 15.674], [7.655, 6.73, 11.775], [7.341, 9.453, 5.311], [6.695, 7.208, 23.894], [9.088, 8.957, 21.886], [3.888, 0.207, 23.841], [3.698, 5.217, 19.833], [6.366, 1.958, 22.082], [10.504, 0.204, 22.372], [6.695, 0.208, 23.894], [3.838, 8.959, 21.884], [6.269, 7.01, 18.398], [6.068, 7.119, 16.432], [7.533, 2.36, 18.882], [10.888, 1.665, 16.22], [8.867, 1.256, 13.696], [7.839, 8.957, 23.471], [8.594, 8.424, 15.215], [6.176, 3.671, 18.371], [5.253, 7.208, 22.367], [9.818, 9.025, 17.686], [0.912, 3.973, 18.095], [3.919, 2.315, 14.596], [2.046, 2.75, 16.746], [6.366, 5.457, 22.082], [3.837, 1.959, 21.884], [1.446, 0.204, 23.897], [3.837, 5.461, 21.885], [7.061, 0.522, 14.155], [9.136, 3.709, 23.846], [9.125, 5.738, 19.737], [2.591, 5.455, 23.472], [6.695, 3.709, 23.895], [1.116, 8.956, 22.084], [0.698, 7.609, 15.703], [7.84, 5.457, 23.472], [2.59, 1.956, 23.472], [4.222, 7.34, 13.928], [7.84, 1.957, 23.472], [1.445, 3.706, 23.9], [3.886, 3.708, 23.84], [4.398, 10.184, 15.583], [7.961, 7.618, 19.281], [9.087, 1.959, 21.887], [9.273, 1.794, 19.752], [10.559, 1.903, 18.233], [3.887, 7.208, 23.843], [10.503, 7.205, 22.372], [5.254, 3.709, 22.368], [2.238, 4.018, 19.524], [9.963, 3.816, 20.014], [5.044, 7.134, 20.211], [9.796, 6.995, 14.49], [1.115, 5.456, 22.085], [5.011, 2.078, 17.551], [7.362, 5.249, 18.939], [5.177, 8.8, 18.313], [1.115, 1.956, 22.087], [3.578, 1.412, 16.27], [5.162, 3.848, 20.185], [10.467, 0.178, 20.309], [1.447, 7.206, 23.897], [2.592, 8.954, 23.471], [10.503, 3.705, 22.373], [2.116, 5.377, 17.067], [9.136, 7.208, 23.846], [9.136, 0.206, 23.844], [1.859, 0.34, 15.846], [9.371, 9.053, 19.726], [5.255, 0.209, 22.369], [1.44, 7.186, 17.548], [6.365, 8.958, 22.081], [8.055, 0.05, 19.707], [9.087, 5.46, 21.887], [4.741, 0.002, 20.168], [2.297, 0.287, 12.703], [3.626, 8.825, 19.67], [10.331, 7.311, 20.304], [3.095, 7.728, 16.533], [0.558, 8.508, 13.239], [4.851, 5.387, 18.109], [6.263, 0.365, 18.525], [0.84, 7.345, 11.728], [2.178, 9.333, 18.53], [7.218, 7.854, 10.681], [7.349, 9.797, 16.89], [4.178, 5.896, 15.987], [6.995, 4.052, 16.524], [6.018, 2.752, 13.804], [2.608, 6.968, 19.343], [2.508, 8.976, 14.795], [10.738, 2.13, 14.224], [9.698, 0.285, 12.116], [8.808, 5.497, 15.152], [9.796, 3.542, 16.552], [6.194, 9.026, 15.06], [6.9, 0.048, 11.4], [2.186, 2.417, 13.187]]}, "run_times": ["melt and quench of 2 cells with the learned potential PET-MAD, 64 runs (167 atoms): 3,577 to 6,317 s each on 4 vCPUs (AMD EPYC, Intel Xeon).", "r²SCAN relaxation in VASP, 128 runs (167 atoms): 1,064 to 16,756 s each on 16 vCPUs (AMD EPYC, Intel Xeon).", "HSE06 single point in VASP, 4 runs (167 atoms): 1,799 to 2,546 s each on 16 vCPUs (AMD EPYC)."]}